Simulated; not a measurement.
{"formula": "CsAcTiS4", "space_group": "P2_1/m", "property": "orbital make-up of the electronic states", "method": {"name": "r²SCAN+rVV10, with Löwdin's projections of the states", "program": "our DFT code", "known_error": "In our tests on 61 crystals, our DFT code and VASP agreed within 0.05 eV on a centre and 1 point on a share nine times in ten, but another choice of orbitals often changes a share by 10 to 60% of itself, and typically moves a centre by 0.1 eV, or by 0.3 for an early metal's d and 0.7 for a metal's p."}, "notes": ["Our DFT code projects the states on free atoms' orbitals, made orthogonal by Löwdin's method, and our own script averages over energy, so counts and shares are approximate.", "A shell's centre is the mean energy of the middle 80% of its filled states, over all its element's atoms, and its marks are the means around their 10% and 90% points. Its count includes its share of the bonds, so a formally empty shell has one too.", "Energies are from the valence-band top, and states are counted down to −12 eV, or −17 for Cs 5p, Ac 6d, Ti 3d and S 3p. A shell may have gaps between its marks, so its centre is a mean and needn't be a level. Weight in a distant band can pull a mark far out, and the centre too.", "The shares of the highest filled and the lowest empty state are means over any states that are degenerate with them. Those within 0.3 eV can differ, since a flatter band nearby can outweigh that state.", "The rest of the states lies in shells that aren't named, such as most elements' outer s, or in no orbital, as between the atoms. Most metals' empty p shells aren't projected on, so their neighbours' counts and shares take in part of that weight.", "The empty d shell of Cs isn't projected on, so the other atoms' shares take in part of that weight.", "The d shell of Ac is wide enough to take in part of the neighbours' states, so its weight in the filled states can be too high.", "The f shell of Ac is empty in the free atom, so its count is mixed in from other states, and its weight in the filled states depends much on the projection.", "r²SCAN puts the empty f levels of Ac too low, so their share of the lowest empty states can be too high.", "These states are calculated without spin–orbit coupling, which would split Cs 5p.", "The remaining notes are on the crystal's structure and ground state.", "The gap in r²SCAN+rVV10 is typically 20 to 30% too narrow, by our tests."], "values": {"filled_shells": {"Cs 5p": {"electrons_per_atom": 6.0, "centre_eV": -7.14, "lower_mark_eV": -7.2, "upper_mark_eV": -7.0}, "Ac 6d": {"electrons_per_atom": 1.8, "centre_eV": null, "lower_mark_eV": null, "upper_mark_eV": -0.8}, "Ac 5f": {"electrons_per_atom": 0.5, "centre_eV": -2.85, "lower_mark_eV": -11.1, "upper_mark_eV": -0.4}, "Ti 3d": {"electrons_per_atom": 2.7, "centre_eV": null, "lower_mark_eV": null, "upper_mark_eV": -1.0}, "S 3p": {"electrons_per_atom": 4.7, "centre_eV": -1.46, "lower_mark_eV": -2.6, "upper_mark_eV": -0.4}}, "shares_within_0.3_eV_of_the_valence_band_top_percent": {"S 3p": 90, "Ac 5f": 3, "Ac 6d": 2, "Ti 3d": 2, "the rest": 3}, "shares_within_0.3_eV_of_the_conduction_band_bottom_percent": {"Ti 3d": 63, "S 3p": 15, "Ac 6d": 11, "Ac 5f": 3, "the rest": 8}, "shares_of_the_highest_filled_state_percent": {"S 3p": 91, "Ac 5f": 4, "Ti 3d": 2, "Ac 6d": 2, "the rest": 2}, "shares_of_the_lowest_empty_state_percent": {"Ti 3d": 68, "S 3p": 11, "Ac 6d": 9, "Ac 5f": 3, "the rest": 10}}, "structure": {"cell": {"a": 6.959, "b": 6.813, "c": 9.489, "beta": 108.48}, "sites": [["Cs", "2e", 0.2168, 0.25, 0.4347], ["Ac", "2e", 0.2669, 0.25, 0.9512], ["Ti", "2e", 0.7055, 0.25, 0.8186], ["S", "2e", 0.8977, 0.25, 0.0588], ["S", "2e", 0.9064, 0.25, 0.6748], ["S", "4f", 0.5095, 0.0055, 0.2146]], "relaxed_in": "r²SCAN+rVV10", "starting_structure": "a calculated one from the Alexandria database"}, "ground_state": {"method": "r²SCAN+rVV10", "program": "our DFT code", "energy_above_hull_meV_per_atom": 0, "magnetic_order": "none"}, "notes_on_the_results": {"notes": ["Part of Ac 6d lies far down, among the s bands, which pull its lower mark down to −11.2 eV, and can pull its centre too, which comes out at −3.37 eV, so neither is given as a value.", "Part of Ti 3d lies far down, among the s bands, which pull its lower mark down to −6.1 eV, and can pull its centre too, which comes out at −1.73 eV, so neither is given as a value.", "The highest energy at which Cs 5p holds most of the states is −7.02 eV, and the next band begins 3.90 eV above that."]}, "run_times": {"this_property": ["Our DFT code, r²SCAN+rVV10 single point with density of states (14 atoms, 48 k-points, 504-point k-mesh for the density of states): 34 s on 16 vCPUs (AMD EPYC)."]}}